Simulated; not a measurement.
{"formula": "K3WF7", "space_group": "Cm", "property": "magnetic ground state among collinear orders", "method": {"name": "r²SCAN+U (U = 3 eV on W)", "program": "dft", "known_error": "On oxides and halides with a U in our tests, it told rightly whether a magnet has a net moment or is an antiferromagnet in 158 of 184, missed measured ordered moments by 0.3 μB on average, and gave an order to 10 of 11 that really have none. Its competing phases and elements may have used any of our builds. Put on one zero, their energies agreed within 0.13 meV per atom in nine of ten, but about one magnetic run in fifty ended in another state."}, "notes": ["The moments are spins alone, and a site's is that within a sphere whose radius is about 0.4 of its atom's shortest bond. That holds only a third to three quarters of a 4d or 5d ion's spin.", "A label such as F2 counts that element's sites, in the structure's order.", "The values with spin–orbit coupling rest on a further run, with no atom moved and the spins started along c. All the others leave it out.", "The gap in r²SCAN+U may be too narrow, but a U on Mo or W can also open a gap in a crystal that is really a metal.", "The magnetic orders were compared without spin–orbit coupling, which is strong on W, and can change which is lowest."], "caution": "Some of these results are doubtful; see the notes after them.", "values": {"magnetic_order": "ferromagnetic", "kind_of_order_is_decided_in_this_method": false, "net_moment_μB_per_formula_unit": 2.0, "magnetisation_T": 0.13, "site_moments_μB": {"W": 1.0, "F2": 0.04, "F3": 0.04}, "with_spin_orbit": {"sizes_of_spin_moments_μB": {"W": 0.98}, "net_spin_moment_μB_per_formula_unit": 1.97}, "without_it_on_the_same_k_points": {"sizes_of_spin_moments_μB": {"W": 1.0}, "net_spin_moment_μB_per_formula_unit": 2.0}}, "structure": {"cell": {"a": 8.725, "b": 8.435, "c": 6.494, "beta": 128.79}, "sites": [["K", "2a", 0, 0, 0], ["K", "4b", 0.0008, 0.2663, 0.4492], ["W", "2a", 0.4608, 0, 0.9032], ["F", "2a", 0.1906, 0, 0.526], ["F", "2a", 0.3105, 0, 0.0497], ["F", "2a", 0.6285, 0, 0.782], ["F", "4b", 0.1512, 0.3556, 0.2094], ["F", "4b", 0.3935, 0.2264, 0.7639]], "relaxed_in": "r²SCAN+U (U = 3 eV on W)", "starting_structure": "a calculated one from the Alexandria database"}, "ground_state": {"method": "r²SCAN+U", "program": "dft", "energy_above_hull_meV_per_atom": 0}, "notes_on_the_results": {"notes": ["The lowest orders that were compared lie within 1 meV per magnetic atom of each other, so in this method the crystal would order only below about 10 K, if at all, unless other pairs of spins couple more strongly.", "The lowest calculated mixture of competing phases rests on the fitted energy of W, with which that metal's compounds are usually off by 0.1 eV for each of its atoms, and seldom by over 0.3. Alloys and other metal-rich compounds of W are left out in r²SCAN+U, and one of them might lower the mixture.", "The magnetic order is undecided, since the lowest states are too close to rank with confidence. One of them has opposed spins and no net moment, and the values are for another.", "This is the lowest state found from seven collinear starts. With the full k-points, and relaxed only where that promised a gain, the best other state, in which the share of W–W pairs that are opposed is half at 6.07 Å and none at 6.49 Å, lies within 0.1 meV per W of it. The gap depends on the order: in r²SCAN+U and on the same k-points, another state, with opposed spins and no net moment, has a gap that is 0.10 eV wider.", "The electrons with a U may settle in several states, and this is the lowest that a search found in this cell."]}}